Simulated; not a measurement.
{"formula": "La4GaCBi", "space_group": "Cmcm", "property": "optical response and colour of a metal", "method": {"name": "r²SCAN", "program": "dft", "known_error": "In our tests on 21 metals, its reflectance near 633 nm missed the measured one by 4 percentage points in the median, but by 19 to 28 in copper, TiN and AuAl₂, and in an earlier test by 38 in VN."}, "notes": ["The spectrum is that of independent particles, without local fields or spin–orbit coupling. The free electrons' damping isn't calculated, but taken as 0.1 eV. The transitions between bands are smeared by 0.1 eV, and their lifetimes, which would smooth peaks and dips, are left out.", "A reflectance is a flat surface's at normal incidence, and the colour is that of its mirror reflection in daylight. They and ε are means over polarisations. The film is free-standing and has that mean ε, and the sunlight is AM1.5G. The sphere is far smaller than the wavelength, and a value for a range is a mean over photon energy.", "r²SCAN misplaces the f levels of La, so the transitions from or to them are unreliable."], "caution": "Some of these results are doubtful; see the notes after them.", "structure": {"cell": {"a": 7.117, "b": 17.078, "c": 7.132}, "sites": [["La", "4c", 0, 0.066, 0.25], ["La", "4c", 0, 0.4126, 0.25], ["La", "8d", 0.25, 0.25, 0], ["Ga", "4c", 0, 0.8838, 0.25], ["C", "4c", 0, 0.2727, 0.25], ["Bi", "4c", 0, 0.6093, 0.25]], "relaxed_in": "r²SCAN", "starting_structure": "a calculated one from the Alexandria database"}, "values": {"unscreened_plasma_energy_of_free_electrons_eV": null, "polarisation_of_plasmon_and_onset": "none, as they are those of the mean ε", "lowest_plasmon_eV": null, "interband_onset_eV": null, "reflectance_percent": {"450 nm": 42, "550 nm": 44, "633 nm": 45, "650 nm": 45}, "permittivity_at_633_nm": {"ε1": 5.2, "ε2": 15}, "interband_ε2": {"0.5 eV": 33, "0.75 eV": 28, "1 eV": 20, "1.25 eV": 19, "1.5 eV": 15, "2 eV": 15, "3 eV": 11, "5 eV": 7.4}, "colour_CIELAB": {"L*": 72, "a*": -1, "b*": 3, "C*": 3}, "sunlight_absorbed_by_an_opaque_piece_percent": 54, "daylight_through_a_10_nm_film_percent": 31, "width_of_hyperbolic_range_eV": 0.0, "absorption_of_a_small_sphere_in_water_um2_per_um3": {"400 to 700 nm": 16, "700 to 1350 nm": 6.1}, "mean_interband_ε2_from_800_to_2500_nm": 22}, "ground_state": {"method": "r²SCAN", "program": "dft", "energy_above_hull_meV_per_atom": 50, "magnetic_order": "none"}, "notes_on_the_results": {"notes": ["In this method it is a semimetal, whose few free carriers depend on how the Fermi level is smeared. Their plasma energy comes out about 1.2 eV (1.1 along a, 1.1 along b and 1.3 along c), which is too rough to count as a value, and the plasmon gets none either.", "The mean ε₂ of the transitions between bands is already over 1 at 0.3 eV, the lowest energy that is looked at, so no onset is given.", "At 633 nm, depending on the polarisation, it reflects 45% along a, 47% along b and 42% along c, a contrast of 6 points by the unrounded values.", "The absorption of a small sphere of it in water has no strong, clear peak between 0.5 and 5 eV, but rises to 69 μm² per μm³ by 5 eV. The sphere's plasmon needs ε₁ near −3.5 and a small ε₂.", "From 4.03 eV to 4.57 eV, ε₁ is negative for one polarisation and positive for another, and that is the widest of several such stretches. But to count as hyperbolic it has to be larger in size than ε₂ in both, and no such range is 0.05 eV wide. Within that stretch it comes nearest at 4.19 eV, where ε is 0.39 + 9.7i along a, −0.61 + 8.4i along b and 0.72 + 10i along c."]}, "run_times": {"this_property": ["r²SCAN single point with independent-particle optics (14 atoms, 144 k-points, 36-point k-mesh for the optics, 290 bands, k·p interpolation between the k-points): 4.6 min on 4 vCPUs (AMD EPYC)."]}}